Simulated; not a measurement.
{"formula": "Mg11Ag4Zn9", "space_group": "Cmmm", "property": "relaxed structure and formation energy", "method": {"name": "r²SCAN", "program": "dft", "known_error": "On alloys and other crystals with few anions or none in our tests, it missed measured formation enthalpies by 0.05 eV per atom and volumes by 1.5% on average. Its competing phases and elements may have used any of our builds. Put on one zero, their energies agreed within 0.13 meV per atom in nine of ten, but about one magnetic run in fifty ended in another state."}, "notes": ["DFT took every step of the relaxation. No distortion of lower symmetry was looked for, except any that an order of spins or orbitals brings, so the crystal may be unstable against one.", "The hull is built from a list of measured and predicted phases of these elements, in the same method. Most of those were relaxed by a learned potential and then loosely by DFT, which in a few left the potential's cell as it was.", "In our tests the cohesive energies of 22 transition metals missed by 0.4 eV per atom on average, and a compound carries its elements' errors in proportion.", "The states at the Fermi level are averaged over about 0.1 eV.", "A label such as Mg1 counts that element's sites, in the structure's order.", "The formation energy is relative to hcp Mg, fcc Ag and hcp Zn.", "Our list of phases has no other structure of this formula, so none was compared."], "caution": "Some of these results are doubtful; see the notes after them.", "structure": {"cell": {"a": 13.636, "b": 19.249, "c": 3.223}, "sites": [["Mg", "2a", 0, 0, 0], ["Mg", "4g", 0.2283, 0, 0], ["Mg", "4i", 0, 0.1783, 0], ["Mg", "4i", 0, 0.361, 0], ["Mg", "8p", 0.2331, 0.1728, 0], ["Ag", "8q", 0.1531, 0.4162, 0.5], ["Zn", "2c", 0.5, 0, 0.5], ["Zn", "8q", 0.1138, 0.2678, 0.5], ["Zn", "8q", 0.1134, 0.0884, 0.5]], "relaxed_in": "r²SCAN", "before_relaxation": {"source": "a calculated one from the Alexandria database", "space_group": "Cmmm", "cell": {"a": 13.726, "b": 20.431, "c": 3.128}, "sites": [["Mg", "2a", 0, 0, 0], ["Mg", "4g", 0.2524, 0, 0], ["Mg", "4i", 0, 0.1648, 0], ["Mg", "4i", 0, 0.361, 0], ["Mg", "8p", 0.2324, 0.1772, 0], ["Ag", "8q", 0.1527, 0.4075, 0.5], ["Zn", "2c", 0.5, 0, 0.5], ["Zn", "8q", 0.1047, 0.2639, 0.5], ["Zn", "8q", 0.1289, 0.081, 0.5]]}}, "values": {"formation_energy_eV_per_atom": -0.081, "energy_above_hull_meV_per_atom": 88, "cohesive_energy_eV_per_atom": 1.9, "band_gap_eV": 0.0, "states_at_fermi_level_per_eV_per_atom": 0.28, "unenhanced_sommerfeld_coefficient_mJ_per_K2_per_mol_of_atoms": 0.66, "density_g_per_cm3": 5.05, "volume_Å3_per_atom": 17.63, "magnetic_order": "none", "dimensions_of_bonding": 3, "is_polar": false, "nearest_neighbours_Å": {"Ag–Zn": 2.64, "Mg–Ag": 2.8, "Mg–Zn": 2.81}, "neighbours": {"Mg1 and Mg3": "8 Zn at 2.81 to 2.83 Å and 4 Mg at 3.11 to 3.22 Å", "Mg2": "4 Ag at 2.80 Å, 4 Zn at 2.82 Å and 3 Mg (1 at 3.11 and 2 at 3.22 Å)", "Mg4": "4 Ag at 2.84 Å, 6 Zn (4 at 2.87 and 2 at 3.12 Å) and 2 Mg at 3.22 Å", "Mg5": "6 Zn (2 at 2.81, 2 at 2.87 and 2 at 2.93 Å), 2 Ag at 2.82 Å and 4 Mg (1 at 3.01, 1 at 3.18 and 2 at 3.22 Å)", "Ag": "3 Zn (1 at 2.64, 1 at 2.91 and 1 at 3.19 Å), 6 Mg (2 at 2.80, 2 at 2.82 and 2 at 2.84 Å) and 3 Ag (2 at 3.22 and 1 at 3.23 Å)", "Zn1": "4 Ag at 2.64 Å, 4 Mg at 3.12 Å and 2 Zn at 3.22 Å", "Zn2": "8 Mg (2 at 2.82, 4 at 2.87 and 2 at 2.93 Å), 1 Ag at 2.91 Å and 3 Zn (1 at 3.10 and 2 at 3.22 Å)", "Zn3": "8 Mg (4 at 2.81, 2 at 2.82 and 2 at 2.83 Å), 3 Zn (1 at 3.09 and 2 at 3.22 Å) and 1 Ag at 3.19 Å"}, "lowest_mixture_of_other_formulas": [{"formula": "MgZn2", "space_group": "P6_3/mmc", "share_of_atoms": 0.562, "formation_energy_eV_per_atom": -0.165, "structure_is_from": "the Materials Project"}, {"formula": "Mg2Ag", "space_group": "Fd-3m", "share_of_atoms": 0.312, "formation_energy_eV_per_atom": -0.16, "structure_is_from": "Alexandria"}, {"formula": "MgAg", "space_group": "Pm-3m", "share_of_atoms": 0.125, "formation_energy_eV_per_atom": -0.211, "structure_is_from": "the Materials Project"}], "energy_above_that_mixture_meV_per_atom": 88}, "notes_on_the_results": {"notes": ["Started from a learned potential's guess instead, DFT ends with 2 of the 24 atoms over 0.15 Å from the places that are given, by up to 0.19 Å for Mg, in a cell that is strained by up to 4%. That is 17 meV lower for all 24 atoms together, though on another k-mesh.", "No lower state came from starting with parallel spins."]}, "run_times": {"relaxation_and_ground_state": ["The learned potential PET-MAD, first guess at the structure, which DFT may not use (24 atoms): 18 s on 4 vCPUs (AMD EPYC).", "r²SCAN single point, 3 runs (24 atoms): from 27 s (24 k-points, spin-polarised) to 52 s (72 k-points, light settings) on 4 vCPUs (Intel Xeon), summing to 1.8 min.", "r²SCAN single point, 7 runs (24 atoms): from 13 s (72 k-points, spin-polarised, light settings) to 34 s (216 k-points) on 16 vCPUs (Intel Xeon), summing to 2.7 min.", "r²SCAN relaxation, 6 runs (24 atoms): from 18 s (40 k-points, 7 steps) to 64 s (216 k-points, 9 steps) on 16 vCPUs (Intel Xeon), summing to 4.2 min.", "r²SCAN single point with band energies (24 atoms, 108 k-points, bands at 120 k-points): 33 s on 16 vCPUs (Intel Xeon).", "Together these used 2.1 vCPU-hours."]}}